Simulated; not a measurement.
{"formula": "Sr2Ag3Al", "space_group": "Cm", "property": "plasma frequency and Fermi velocity", "method": {"name": "r²SCAN", "program": "The DFT code and BoltzTraP2 26.3.1", "known_error": "In our tests on 28 metals, its plasma frequencies missed the measured ones by 13% in the median and were mostly too high, most of all in the magnets Fe and FeSn, at 1.7 and 2.6 times the measured."}, "notes": ["BoltzTraP2 interpolated the bands from 1020 irreducible k-points. The sums over the Fermi surface are at 300 K, without spin–orbit coupling. The plasma frequency is Drude's, unscreened. All electrons are taken to have one mean free path λ, which isn't calculated. Correlations that make electrons heavier are left out."], "structure": {"cell": {"a": 11.052, "b": 4.834, "c": 7.824, "beta": 133.27}, "sites": [["Sr", "2a", 0, 0, 0], ["Sr", "2a", 0.1042, 0, 0.6074], ["Ag", "2a", 0.3757, 0, 0.564], ["Ag", "2a", 0.4041, 0, 0.205], ["Ag", "2a", 0.7127, 0, 0.0377], ["Al", "2a", 0.7243, 0, 0.4046]], "relaxed_in": "r²SCAN", "starting_structure": "a calculated one from the Alexandria database"}, "values": {"plasma_frequency_eV": 3.0, "rms_fermi_velocity_1e5_m_per_s": 3.76, "resistivity_times_mean_free_path_1e-16_ohm_m2": 22.8, "lowest_plasma_frequency_eV": 2.39, "highest_plasma_frequency_eV": 3.86, "resistivity_times_mean_free_path_along_best_axis_1e-16_ohm_m2": 15.8, "resistivity_times_mean_free_path_along_worst_axis_1e-16_ohm_m2": 31.3}, "ground_state": {"method": "r²SCAN", "program": "dft", "energy_above_hull_meV_per_atom": 25, "magnetic_order": "none"}, "notes_on_the_results": {"notes": ["The plasma frequency is 3.86 eV along b, 2.53 at 4° from a and 2.39 at 4° from the normal to the ab plane, with a root mean square of 3.00. On their own k-mesh, these sums have 0.62 states per eV and atom at the Fermi level.", "The resistivity times λ is 15.8 × 10⁻¹⁶ Ω m² along b, 27.4 at 4° from a and 31.3 at 4° from the normal to the ab plane, with a harmonic mean of 22.8."]}, "run_times": {"this_property": ["r²SCAN single point with band energies, 5 runs (6 atoms, 320 k-points): from 9 s (bands at 143 k-points) to 28 s (bands at 1,020 k-points) on 16 vCPUs (AMD EPYC), summing to 96 s.", "BoltzTraP2, band interpolation and Boltzmann transport, 3 runs (6 atoms, 4 bands): from 3 s (143 irreducible k-points) to 7 s (1,020 irreducible k-points) on 4 vCPUs (Intel Xeon), summing to 14 s.", "Together these used 27 vCPU-minutes."]}}